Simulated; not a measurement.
{"formula": "Cd2TeSe", "space_group": "R3m", "property": "infrared spectrum", "method": {"name": "r²SCAN+rVV10, from the harmonic vibrations at Γ and the Born charges, with the response to a field in r²SCAN", "program": "dft", "known_error": "In our tests of r²SCAN on 200 measured infrared and Raman lines of 41 crystals, half of the frequencies were within 1.6% and nine in ten within 7%, soft ones worst, but no intensity was compared with a measurement."}, "notes": ["By symmetry, the optical modes are 3A1 + 3E, seen in both Raman and infrared spectra.", "Only a few kinds of bond are examined in naming a mode's motion, so it may also stretch others.", "The lines are at their harmonic, transverse frequencies. Stability away from Γ wasn't calculated. Intensities are areas, averaged over directions and for a mole of the formula as it's written. A relative one has the largest as 100. Brackets give the direction of the field that is absorbed. Only the main shares of the kinetic energy are given.", "The values leave out spin–orbit coupling.", "The remaining notes are on the crystal's structure and ground state.", "Without spin–orbit coupling, a narrow gap in r²SCAN+rVV10 of a compound of Sb, Te, Hg or Tl can be too wide as well as too narrow.", "With spin–orbit coupling a gap in r²SCAN+rVV10 is usually too narrow, so it needn't be nearer the real one than the gap without."], "values": {"infrared_active_lines": 6, "strongest_line_cm-1": 149, "its_intensity_km_per_mol": 281, "total_intensity_km_per_mol": 574, "highest_polar_longitudinal_frequency_cm-1": 196, "lines": [{"frequency_cm-1": 28, "symmetry": "E (⊥ c)", "relative_intensity": 0, "raman_active": true, "kinetic_energy": "Cd 60%, Te 21%, Se 19%"}, {"frequency_cm-1": 115, "symmetry": "A1 (∥ c)", "relative_intensity": 1, "raman_active": true, "kinetic_energy": "Cd 78%, Se 15%"}, {"frequency_cm-1": 145, "symmetry": "A1 (∥ c)", "relative_intensity": 38, "raman_active": true, "kinetic_energy": "Te 60%, Cd 40%", "motion": "stretches Cd–Te"}, {"frequency_cm-1": 149, "symmetry": "E (⊥ c)", "relative_intensity": 100, "raman_active": true, "kinetic_energy": "Cd 51%, Te 42%", "motion": "stretches Cd–Te"}, {"frequency_cm-1": 158, "symmetry": "E (⊥ c)", "relative_intensity": 36, "raman_active": true, "kinetic_energy": "Se 56%, Cd 37%", "motion": "stretches Cd–Se"}, {"frequency_cm-1": 178, "symmetry": "A1 (∥ c)", "relative_intensity": 28, "raman_active": true, "kinetic_energy": "Se 66%, Cd 30%", "motion": "stretches Cd–Se"}]}, "measured": ["Measured on CdSe0.5Te0.5 (alloy, wurtzite, P63mc): zone-centre LO phonon 157 cm⁻¹ (single crystal, 300 K, CdTe-like mode, average of A1 and E1, far-infrared reflectivity)."], "structure": {"cell": {"a": 4.462, "c": 21.862}, "sites": [["Cd", "3a", 0, 0, 0], ["Cd", "3a", 0, 0, 0.4894], ["Te", "3a", 0, 0, 0.6184], ["Se", "3a", 0, 0, 0.1207]], "relaxed_in": "r²SCAN+rVV10", "starting_structure": "a calculated one from the Alexandria database"}, "ground_state": {"method": "r²SCAN+rVV10", "program": "dft", "energy_above_hull_meV_per_atom": 19, "magnetic_order": "none"}, "notes_on_the_results": {"notes": ["The Born charges, as means over directions and each element's atoms, are 2.24 for Cd, −2.08 for Te and −2.40 for Se."]}, "run_times": {"this_property": ["r²SCAN+rVV10 finite-difference Γ-point phonons with their ground state (4 atoms, 338 k-points): 33 s on 16 vCPUs (AMD EPYC).", "r²SCAN DFPT permittivity and Born charges with their ground state (4 atoms, 338 k-points, further k-points of its own for the field's response): 39 s on 16 vCPUs (AMD EPYC).", "Together these used 19 vCPU-minutes."]}}